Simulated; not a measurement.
{"subject": "A step of wet etching: the Si–C bond of Si(OH)₃–C(SiH₃)₃, attacked in water by H₃O⁺ (hydrolysis), with 3 further water molecules", "context": "The cluster is a free molecule that stands for one site of SiC or SiCO, with no lattice to hold it. The etchant is met in acid baths. Clusters and etchants are crossed systematically, so this needn't be a workable etch, and one step's rate isn't a film's etch rate.", "cluster_smiles": "O[Si:1](O)(O)[C:2]([SiH3])([SiH3])[SiH3]", "etchant_smiles": "[OH3+:3]", "numbered_atoms": "1 is the centre, 2 leaves it, and 3 or an atom like it attacks. Protons on N, O, S and halogens are free to move, so the names are of the starting forms.", "total_charge": 1, "method": {"search": "A learned potential (OrbMol-v2), with a correction for the solvent that we fitted to DFT, searched at random for the complexes, intermediates and saddles, with protons passing directly or by way of the other molecules. It kept only paths on which the named etchant breaks the named bond, though a water may bind the centre too, and which leave the cluster's other bonds whole. So an attack by another of the molecules, on another bond or on a capping group may be faster. Most of that search ran on a quicker network that we taught to copy the potential, which then refined the lowest. All structures are closed shells, so no path by way of radicals, or of the solid's own electrons and holes, was searched.", "structures_and_vibrations": "B3LYP-D4 in PySCF, in a C-PCM continuum of water with SMD's radii (but at least 2 Å for metals), then converged the lowest candidates, followed each saddle downhill to both its ends by relaxations in short steps, and gave the vibrations, by differences of its forces. Its basis is def2-SVP on H to F, and def2-TZVP on heavier atoms without the main groups' f functions, with diffuse functions on N, chalcogens and halogens. Every structure, vibration and energy here is from DFT or beyond. ", "energies": "Final energies are single points by PySCF, in the def2-TZVPD basis with density fitting, in SMD's continuum of water at 25 °C, with SMD18's radii for Br and I and at least 2 Å for each metal. Elements past Kr have def2's scalar-relativistic core potentials, and there is no other relativity, no spin–orbit coupling and no counterpoise correction. The second continuum is C-PCM, with 1.2 times the van der Waals radii (1.32 Å for H, and at least 2.4 Å for metals) and no surface tensions. The values in a vacuum are on the same structures. There most ions with two or more negative charges don't bind their last electrons, which only the basis holds in. CCSD(T) is a composite estimate of its basis limit in a vacuum, with ωB97M-V's solvation energy added: Hartree–Fock in quadruple zeta, MP2's correlation extrapolated from triple and quadruple zeta (both by PySCF), and Psi4's DLPNO-CCSD(T) less its local MP2 in triple zeta, with its normal cut-offs, but for a tight one on pairs and looser ones on triples. The bases are jun-cc-pV(n+d)Z for H, B to F and Al to Cl, cc-pwCVnZ for the d block, and aug-cc-pwCVnZ less its highest diffuse shell for the heavier p block, with core potentials from Cu on. The d block's outer cores and the heavier p block's d shells are correlated, and other cores are frozen. On 14 small reactions of ours, the local approximation was 0.014 eV (0.6% of their mean size) from canonical CCSD(T) on average, and at most 0.04 eV (3%), and bound every complex a little too weakly.", "charges_and_bond_orders": "Charges, Wiberg's bond orders (both in intrinsic atomic orbitals) and frontier levels are ωB97M-V's in SMD. Atoms are numbered by their lines in that point's own structure, and angles are in degrees.", "free_energies": "A free energy adds to each method's energy the zero-point and thermal terms of a rigid rotor and harmonic oscillator, with Grimme's free-rotor entropy for soft modes, at 1 mol/L. Each state is the lowest arrangement that was found for it, with no symmetry number or entropy of conformers, so values are for one bond. Changes of conformer and of hydrogen bonds, the moves of protons away from an intermediate's centre or within the reactants' and products' complexes, and a metal's uptake of water are all taken to be fast.", "barriers_and_rates": "The barrier is the largest rise in free energy along the path, from the separate reactants, their complex, or any intermediate that is reached before that rise's top. B3LYP-D4, with estimated thermal terms, judges which minima off the path are so reached. But where such a minimum seemed deep enough to raise the barrier, and its way in lay within about 30 kJ/mol of that top, ωB97M-V at 25 °C settles it for all methods. Every method's barrier is along the path that is lowest by ωB97M-V, which needn't be its own lowest. Rates are Eyring's, with no tunnelling or recrossing. The continuum is that of pure water at 25 °C at every temperature, which is a rough stand-in for a hot or concentrated bath, and its own entropy is counted in the energy. Bringing molecules together costs a gas's entropy here, so a barrier from the separate reactants probably grows too fast with temperature, by roughly 15 kJ/mol in 100 K, and these rates give no reliable activation energy."}, "known_errors": "These calculations missed their check against measurements, in every method. On 31 measured rates of molecules in water, ωB97M-V's barriers are 13 kJ/mol (17%) off on average, which is over a hundredfold in rate. It orders 49 of 53 clearly different pairs of molecules' rates rightly, but its differences are about as far off as the measured ones are large. Against 19 etch rates of Si, Ge and their compounds, each taken as one site's barrier, it's 27 kJ/mol (30%) off, and orders only 16 of 21 clear pairs rightly, so it doesn't predict selectivities. Its 22 activation energies are 30 kJ/mol (51%) too low on average. No molecule tested an oxidation, fluoride's attack on Si, or any bond of Si or Ge but Si–O, and nothing tested HfO₂, ZrO₂, a low-k film or any III–V compound but AlN. H₃O⁺ has to stay beside the bond, and one of its own few waters attacks, so its barrier is probably higher than in a bath. Water's own path also runs in such a bath, so a barrier above water's doesn't mean that this etchant slows the step. In our own tests, three new searches in place of the one, with an earlier and less thorough way of following them up, moved 102 barriers by 4 kJ/mol (6%) on average, 13 of them by over 10, and by at most 26. Converging and vibrating the structures again in a triple-zeta basis on every atom moved 21 smaller cases' barriers by 1.2 kJ/mol (1.4%) on average, and by at most 4. The forces leave out the grid's response. Adding it, on a finer grid, moved 34 structures' free energies by 0.3 kJ/mol on average (0.4% of a typical barrier), and by at most 3.", "separate_reactants": {"about": "The zero of every level is the cluster alone at 1 mol/L, and the etchant together with its waters at 1 mol/L, each in the continuum.", "cluster": {"centre": "Si2", "centre's_charge": 1.84, "centre's_neighbours": [{"atoms": "Si2–C5", "group": "C(Si)(Si)(Si), which leaves", "length_ang": 1.853, "bond_order": 0.73, "charge": -1.47}, {"atoms": "Si2–O1", "group": "OH", "length_ang": 1.639, "bond_order": 0.76, "charge": -0.9, "hydrogen_bonds_accepted": 0, "angle_from_the_leaving_atom": 107}, {"atoms": "Si2–O3", "group": "OH", "length_ang": 1.646, "bond_order": 0.74, "charge": -0.9, "hydrogen_bonds_accepted": 0, "angle_from_the_leaving_atom": 112}, {"atoms": "Si2–O4", "group": "OH", "length_ang": 1.642, "bond_order": 0.75, "charge": -0.91, "hydrogen_bonds_accepted": 0, "angle_from_the_leaving_atom": 113}], "highest_filled_eV": -10.714, "lowest_empty_eV": 0.751}, "etchant_with_its_waters": {"molecules": "H₃O⁺ + 3 H₂O", "highest_filled_eV": -12.24, "imaginary_modes_counted_as_real_per_cm": ["30i"]}}, "mechanism": "associative: the centre takes a new group, and the bond breaks afterwards", "lowest_path_found": [{"point": "the reactants' complex", "molecules": "Si₄CH₁₂O₃ + H₃O⁺ + 3 H₂O", "free_energy_at_25_C_kJ_per_mol": {"ωB97M-V": 30.7, "PBE0-D3(BJ)": 22.9, "r²SCAN-D4": 24.4, "LC-ωPBE-D3(BJ)": 31.3, "ωB97M-V in C-PCM": 29.2}, "energy_without_thermal_terms_by_ωB97M-V_kJ_per_mol": -41.1, "centre": "Si2", "centre's_charge": 1.83, "centre's_neighbours": [{"atoms": "Si2–C5", "group": "C(Si)(Si)(Si), which leaves", "length_ang": 1.85, "bond_order": 0.75, "charge": -1.46}, {"atoms": "Si2–O1", "group": "OH", "length_ang": 1.652, "bond_order": 0.72, "charge": -0.87, "hydrogen_bonds_accepted": 1, "angle_from_the_leaving_atom": 112}, {"atoms": "Si2–O3", "group": "OH", "length_ang": 1.623, "bond_order": 0.8, "charge": -0.91, "hydrogen_bonds_accepted": 0, "angle_from_the_leaving_atom": 109}, {"atoms": "Si2–O4", "group": "OH", "length_ang": 1.656, "bond_order": 0.72, "charge": -0.87, "hydrogen_bonds_accepted": 1, "angle_from_the_leaving_atom": 112}]}, {"point": "saddle 1", "what": "Between the two ends of its descents, Si2–O12 forms.", "unstable_mode_per_cm": "67i", "that_mode_mostly_changes": ["Si2–O12"], "free_energy_at_25_C_kJ_per_mol": {"ωB97M-V": 92.4, "PBE0-D3(BJ)": 96.8, "r²SCAN-D4": 95.3, "LC-ωPBE-D3(BJ)": 97.7, "ωB97M-V in C-PCM": 99.9}, "energy_without_thermal_terms_by_ωB97M-V_kJ_per_mol": 21.0, "centre": "Si2", "centre's_charge": 1.8, "centre's_neighbours": [{"atoms": "Si2–C5", "group": "C(Si)(Si)(Si), which leaves", "length_ang": 1.878, "bond_order": 0.73, "charge": -1.44}, {"atoms": "Si2–O1", "group": "OH", "length_ang": 1.66, "bond_order": 0.73, "charge": -0.9, "hydrogen_bonds_accepted": 0, "angle_from_the_leaving_atom": 115}, {"atoms": "Si2–O3", "group": "OH", "length_ang": 1.739, "bond_order": 0.58, "charge": -0.83, "hydrogen_bonds_accepted": 1, "angle_from_the_leaving_atom": 102}, {"atoms": "Si2–O4", "group": "OH", "length_ang": 1.642, "bond_order": 0.77, "charge": -0.91, "hydrogen_bonds_accepted": 0, "angle_from_the_leaving_atom": 117}, {"atoms": "Si2–O12", "group": "OH₂", "length_ang": 2.268, "bond_order": 0.2, "charge": -0.72, "hydrogen_bonds_accepted": 0, "angle_from_the_leaving_atom": 85}]}, {"point": "intermediate 1", "what": "an adduct", "molecules": "Si₄CH₁₄O₄ + H₃O⁺ + 2 H₂O", "free_energy_at_25_C_kJ_per_mol": {"ωB97M-V": 88.6, "PBE0-D3(BJ)": 91.3, "r²SCAN-D4": 88.8, "LC-ωPBE-D3(BJ)": 91.5, "ωB97M-V in C-PCM": 93.6}, "energy_without_thermal_terms_by_ωB97M-V_kJ_per_mol": 21.3, "centre": "Si2", "centre's_charge": 1.79, "centre's_neighbours": [{"atoms": "Si2–C5", "group": "C(Si)(Si)(Si), which leaves", "length_ang": 1.888, "bond_order": 0.71, "charge": -1.44}, {"atoms": "Si2–O1", "group": "OH", "length_ang": 1.669, "bond_order": 0.73, "charge": -0.9, "hydrogen_bonds_accepted": 0, "angle_from_the_leaving_atom": 116}, {"atoms": "Si2–O3", "group": "OH", "length_ang": 1.646, "bond_order": 0.76, "charge": -0.91, "hydrogen_bonds_accepted": 0, "angle_from_the_leaving_atom": 117}, {"atoms": "Si2–O4", "group": "OH", "length_ang": 1.771, "bond_order": 0.54, "charge": -0.81, "hydrogen_bonds_accepted": 1, "angle_from_the_leaving_atom": 99}, {"atoms": "Si2–O10", "group": "OH₂", "length_ang": 2.069, "bond_order": 0.29, "charge": -0.69, "hydrogen_bonds_accepted": 0, "angle_from_the_leaving_atom": 88}], "imaginary_modes_counted_as_real_per_cm": ["172i"]}, {"point": "saddle 2", "what": "Between the two ends of its descents, Si2–C5 breaks, H15 moves from O4 to C5, H26 moves from O9 to O4 and H33 moves from O12 to O11.", "unstable_mode_per_cm": "97i", "that_mode_mostly_changes": ["Si2–C5"], "free_energy_at_25_C_kJ_per_mol": {"ωB97M-V": 176.6, "PBE0-D3(BJ)": 169.0, "r²SCAN-D4": 161.5, "LC-ωPBE-D3(BJ)": 186.9, "ωB97M-V in C-PCM": 197.2}, "energy_without_thermal_terms_by_ωB97M-V_kJ_per_mol": 108.8, "centre": "Si2", "centre's_charge": 1.92, "centre's_neighbours": [{"atoms": "Si2–C5", "group": "C(Si)(Si)(Si), which leaves", "length_ang": 2.926, "bond_order": 0.14, "charge": -1.53}, {"atoms": "Si2–O1", "group": "OH", "length_ang": 1.63, "bond_order": 0.78, "charge": -0.88, "hydrogen_bonds_accepted": 0, "angle_from_the_leaving_atom": 82}, {"atoms": "Si2–O3", "group": "OH", "length_ang": 1.631, "bond_order": 0.77, "charge": -0.89, "hydrogen_bonds_accepted": 0, "angle_from_the_leaving_atom": 82}, {"atoms": "Si2–O4", "group": "OH", "length_ang": 1.664, "bond_order": 0.67, "charge": -0.83, "hydrogen_bonds_accepted": 1, "angle_from_the_leaving_atom": 79}, {"atoms": "Si2–O12", "group": "OH", "length_ang": 1.681, "bond_order": 0.64, "charge": -0.84, "hydrogen_bonds_accepted": 1, "angle_from_the_leaving_atom": 177}], "other_changing_bonds": [{"atoms": "O4–H26", "length_ang": 1.497, "bond_order": 0.19}, {"atoms": "O9–H26", "length_ang": 1.037, "bond_order": 0.63}, {"atoms": "O11–H33", "length_ang": 1.054, "bond_order": 0.6}, {"atoms": "O12–H33", "length_ang": 1.442, "bond_order": 0.22}]}, {"point": "the products' complex", "molecules": "SiH₄O₄ + Si₃CH₁₀ + H₃O⁺ + 2 H₂O", "energy_without_thermal_terms_by_ωB97M-V_kJ_per_mol": -97.6, "centre": "Si2", "centre's_charge": 1.96, "centre's_neighbours": [{"atoms": "Si2–C5", "group": "CH(Si)(Si)(Si), which leaves", "length_ang": 4.064, "bond_order": 0, "charge": -1.25}, {"atoms": "Si2–O1", "group": "OH", "length_ang": 1.632, "bond_order": 0.76, "charge": -0.91, "hydrogen_bonds_accepted": 0}, {"atoms": "Si2–O3", "group": "OH", "length_ang": 1.619, "bond_order": 0.78, "charge": -0.92, "hydrogen_bonds_accepted": 0}, {"atoms": "Si2–O4", "group": "OH", "length_ang": 1.653, "bond_order": 0.68, "charge": -0.86, "hydrogen_bonds_accepted": 1}, {"atoms": "Si2–O10", "group": "OH", "length_ang": 1.631, "bond_order": 0.76, "charge": -0.91, "hydrogen_bonds_accepted": 0}]}], "barrier": {"range_over_the_methods_kJ_per_mol": 35.7, "that_range_as_percent_of_ωB97M-V's_barrier": 20, "by_ωB97M-V_it_runs": "from the separate reactants to saddle 2", "its_parts_by_ωB97M-V_kJ_per_mol": {"energy_in_a_vacuum": 246.1, "the_continuum": -137.3, "zero_point_energy": 9.8, "thermal_enthalpy": -5.5, "minus_T_times_entropy": 63.4}, "the_same_rise_by_the_structures'_B3LYP-D4_kJ_per_mol": 184.3}, "rates": [{"celsius": 25, "barrier_by_ωB97M-V_kJ_per_mol": 176.6, "log10_of_the_rate_per_second_with_1_mol_per_L_of_etchant": {"ωB97M-V": -18.1, "PBE0-D3(BJ)": -16.8, "r²SCAN-D4": -15.5, "LC-ωPBE-D3(BJ)": -19.9, "ωB97M-V in C-PCM": -21.8}, "log10_of_the_dilute_rate_constant_from_the_separate_reactants_by_ωB97M-V_L_per_mol_s": -18.1}, {"celsius": 80, "barrier_by_ωB97M-V_kJ_per_mol": 188.4, "log10_of_the_rate_per_second_with_1_mol_per_L_of_etchant": {"ωB97M-V": -15.0, "PBE0-D3(BJ)": -13.9, "r²SCAN-D4": -12.8, "LC-ωPBE-D3(BJ)": -16.5, "ωB97M-V in C-PCM": -18.1}}, {"celsius": 160, "barrier_by_ωB97M-V_kJ_per_mol": 205.8, "log10_of_the_rate_per_second_with_1_mol_per_L_of_etchant": {"ωB97M-V": -11.9, "PBE0-D3(BJ)": -10.9, "r²SCAN-D4": -10.0, "LC-ωPBE-D3(BJ)": -13.1, "ωB97M-V in C-PCM": -14.3}}], "another_path": {"mechanism": "direct: no adduct of the new group was found to lie on the path", "points": ["the reactants' complex", {"point": "saddle 3", "what": "Between the two ends of its descents, Si2–O12 forms, Si2–C5 breaks, H15 moves from O4 to C5, H26 moves from O9 to O4, H29 moves from O10 to O9 and H33 moves from O12 to O11.", "unstable_mode_per_cm": "103i", "that_mode_mostly_changes": ["Si2–C5"], "free_energy_at_25_C_kJ_per_mol": {"ωB97M-V": 180.2, "PBE0-D3(BJ)": 172.9, "r²SCAN-D4": 165.2, "LC-ωPBE-D3(BJ)": 192.1, "ωB97M-V in C-PCM": 207.0}, "energy_without_thermal_terms_by_ωB97M-V_kJ_per_mol": 105.7, "centre": "Si2", "centre's_charge": 1.91, "centre's_neighbours": [{"atoms": "Si2–C5", "group": "C(Si)(Si)(Si), which leaves", "length_ang": 2.93, "bond_order": 0.13, "charge": -1.52}, {"atoms": "Si2–O1", "group": "OH", "length_ang": 1.628, "bond_order": 0.79, "charge": -0.88, "hydrogen_bonds_accepted": 0, "angle_from_the_leaving_atom": 82}, {"atoms": "Si2–O3", "group": "OH", "length_ang": 1.663, "bond_order": 0.69, "charge": -0.84, "hydrogen_bonds_accepted": 1, "angle_from_the_leaving_atom": 80}, {"atoms": "Si2–O4", "group": "OH", "length_ang": 1.643, "bond_order": 0.74, "charge": -0.86, "hydrogen_bonds_accepted": 1, "angle_from_the_leaving_atom": 81}, {"atoms": "Si2–O12", "group": "OH", "length_ang": 1.682, "bond_order": 0.64, "charge": -0.84, "hydrogen_bonds_accepted": 1, "angle_from_the_leaving_atom": 177}], "other_changing_bonds": [{"atoms": "O9–H29", "length_ang": 1.558, "bond_order": 0.17}, {"atoms": "O10–H29", "length_ang": 1.028, "bond_order": 0.65}, {"atoms": "O11–H33", "length_ang": 1.046, "bond_order": 0.61}, {"atoms": "O12–H33", "length_ang": 1.48, "bond_order": 0.2}]}, "the products' complex"], "barrier_at_25_C_kJ_per_mol": {"ωB97M-V": 180.2, "PBE0-D3(BJ)": 172.9, "r²SCAN-D4": 165.2, "LC-ωPBE-D3(BJ)": 192.1, "ωB97M-V in C-PCM": 207.0}}, "net_reaction": {"about": "That bond's reaction with the neutral reagent, between separate molecules in the continuum with no explicit water, each at 1 mol/L but for water, which is pure. Against eight measured equilibria, ωB97M-V's net reactions are 28 kJ/mol (109%) too favourable for the four in which HF replaces a borate's OH, and 6 (47%) off on average for the rest.", "smiles": "O + O[Si](O)(O)C([SiH3])([SiH3])[SiH3] >> O[Si](O)(O)O + [SiH3]C([SiH3])[SiH3]", "free_energy_at_25_C_kJ_per_mol": {"ωB97M-V": -86.7, "PBE0-D3(BJ)": -81.5, "r²SCAN-D4": -92.1, "LC-ωPBE-D3(BJ)": -76.3, "CCSD(T)": -89.4, "ωB97M-V in C-PCM": -89.4}, "energy_without_thermal_terms_by_ωB97M-V_kJ_per_mol": -63.5}, "other_saddles_or_held_points": {"about": "These are the structures' own B3LYP-D4 energies, with no thermal terms, above the reactants' complex. None is on the paths above.", "list": [{"between": ["intermediate 1", "an adduct"], "is_a_saddle": true, "energy_kJ_per_mol": 137.0, "changing_bonds_ang": ["O–H 1.20", "O–H 1.21"]}, {"between": ["the products' complex", "an intermediate with the bond broken and a new group on the centre"], "is_a_saddle": true, "energy_kJ_per_mol": 165.0, "changing_bonds_ang": ["C–H 2.55"]}, {"between": ["the products' complex", "an adduct"], "is_a_saddle": true, "energy_kJ_per_mol": 166.3, "changing_bonds_ang": ["Si–C 2.88", "O–H 1.03", "O–H 1.54"]}]}, "starts_in_the_search": 7917, "doubts": ["Some of these results are doubtful; see the notes after them."], "series": ["Si(OH)₃ bound to a bridging C, in which what changes is the group that leaves", "Si(OH)₃–C(SiH₃)₃ with each etchant"], "structures_ang": {"the separate cluster": ["O 1.341 -2.068 0.549", "Si 0.714 -1.128 -0.639", "O -0.301 -1.959 -1.632", "O 1.968 -0.658 -1.590", "C -0.135 0.292 0.194", "Si -1.154 -0.308 1.666", "Si 1.130 1.556 0.805", "Si -1.292 1.155 -1.026", "H 1.812 -2.882 0.313", "H -1.130 -2.315 -1.277", "H 1.786 -0.210 -2.430", "H -1.830 -1.589 1.341", "H -2.193 0.704 1.991", "H -0.293 -0.500 2.860", "H 1.585 2.416 -0.316", "H 2.306 0.883 1.409", "H 0.499 2.422 1.835", "H -2.561 0.399 -1.166", "H -1.604 2.519 -0.529", "H -0.648 1.272 -2.358"], "the reactants' complex": ["O 0.960 1.077 -0.646", "Si 0.085 -0.273 -0.267", "O 0.344 -0.595 1.303", "O -1.486 0.156 -0.569", "C 0.603 -1.737 -1.272", "Si -0.115 -1.623 -3.017", "Si -0.013 -3.333 -0.467", "Si 2.487 -1.816 -1.406", "O 1.463 3.130 1.093", "O -0.920 0.755 3.319", "O -2.309 2.720 0.011", "O -0.879 3.079 2.088", "H 0.930 1.430 -1.549", "H -0.119 -0.100 2.021", "H 2.159 2.898 1.727", "H -0.020 -0.231 -3.524", "H -1.538 -2.045 -3.023", "H 0.651 -2.514 -3.925", "H 0.890 -3.749 0.635", "H -0.047 -4.414 -1.485", "H -1.384 -3.145 0.069", "H 2.894 -3.192 -1.790", "H 2.970 -0.873 -2.446", "H 3.124 -1.476 -0.110", "H -2.191 -0.499 -0.453", "H 1.405 2.369 0.466", "H 0.091 3.136 1.727", "H -0.430 0.736 4.158", "H -1.805 0.410 3.529", "H -2.108 1.791 -0.254", "H -3.265 2.747 0.176", "H -1.495 2.960 1.265", "H -0.932 2.220 2.613"], "saddle 1": ["O 0.051 -1.514 1.640", "Si -0.312 -0.434 0.433", "O -0.945 -1.567 -0.723", "O -1.652 0.508 0.553", "C 1.166 0.282 -0.476", "Si 1.386 2.146 -0.212", "Si 2.743 -0.568 0.117", "Si 1.019 -0.020 -2.338", "O -4.122 0.275 -0.833", "O 1.706 0.012 4.185", "O -2.810 -1.322 -2.334", "O 0.284 0.995 2.091", "H -0.205 -2.432 1.466", "H -1.979 -1.441 -1.678", "H -2.464 0.301 0.048", "H 0.111 2.858 0.023", "H 1.961 2.715 -1.464", "H 2.359 2.454 0.864", "H 2.685 -2.029 -0.145", "H 2.979 -0.348 1.563", "H 3.908 -0.017 -0.626", "H 1.056 -1.465 -2.675", "H 2.162 0.617 -3.040", "H -0.234 0.569 -2.874", "H -4.895 -0.106 -0.383", "H -4.420 1.126 -1.194", "H -0.438 -2.375 -0.900", "H 2.041 0.719 4.759", "H 2.504 -0.406 3.821", "H -3.431 -0.670 -1.843", "H -2.498 -0.882 -3.146", "H -0.518 1.389 2.466", "H 0.800 0.629 2.856"], "intermediate 1": ["O -1.729 -0.602 1.729", "Si -0.644 -0.203 0.526", "O -0.904 -0.567 -1.058", "O -1.182 1.479 0.388", "C 1.140 0.091 1.069", "Si 1.232 -0.005 2.950", "Si 1.739 1.804 0.542", "Si 2.336 -1.199 0.369", "O -1.770 1.060 -3.246", "O -0.256 -2.233 0.631", "O -1.100 -3.769 -1.358", "O -1.507 2.955 -1.532", "H -2.311 0.112 2.028", "H -1.225 0.102 -1.692", "H -1.305 1.985 1.206", "H 2.630 0.238 3.397", "H 0.818 -1.340 3.444", "H 0.367 1.028 3.576", "H 3.191 1.938 0.827", "H 1.544 2.012 -0.915", "H 1.056 2.894 1.282", "H 2.498 -2.368 1.267", "H 3.684 -0.575 0.247", "H 1.955 -1.652 -0.988", "H -1.177 1.026 -4.015", "H -2.664 0.913 -3.596", "H -1.340 2.312 -0.660", "H -0.560 -2.657 1.448", "H -0.576 -2.800 -0.132", "H -0.498 -4.508 -1.544", "H -1.130 -3.261 -2.185", "H -1.612 2.310 -2.313", "H -0.702 3.480 -1.689"], "saddle 2": ["O -1.527 0.339 2.087", "Si -0.244 0.434 1.086", "O -0.083 1.684 0.050", "O 0.411 -1.018 0.607", "C -2.227 -0.420 -0.888", "Si -3.014 -1.870 -0.118", "Si -1.269 -0.782 -2.395", "Si -3.306 1.044 -1.009", "O 2.881 -1.579 0.663", "O 4.125 0.535 -0.165", "O 3.027 2.162 1.543", "O 0.949 0.928 2.163", "H -2.334 -0.103 1.777", "H -0.689 1.738 -0.704", "H -0.042 -1.494 -0.110", "H -2.060 -3.011 0.031", "H -3.493 -1.545 1.267", "H -4.219 -2.452 -0.794", "H -2.010 -1.337 -3.574", "H -0.203 -1.800 -2.115", "H -0.565 0.429 -2.916", "H -4.405 1.002 -2.027", "H -3.988 1.353 0.284", "H -2.515 2.266 -1.372", "H 3.048 -2.347 0.086", "H 1.868 -1.360 0.635", "H 5.094 0.475 -0.096", "H 3.938 0.751 -1.096", "H 3.399 -0.779 0.293", "H 3.492 1.593 0.841", "H 2.797 3.019 1.136", "H 1.029 0.476 3.016", "H 2.137 1.668 1.813"], "the products' complex": ["O -3.949 -1.313 -0.948", "Si -2.335 -1.473 -0.764", "O -1.817 -1.535 0.769", "O -1.670 -0.116 -1.433", "C 1.485 -0.408 0.121", "Si 2.499 0.751 1.195", "Si 1.604 -2.187 0.707", "Si 1.836 -0.215 -1.712", "O -1.449 2.053 0.021", "O -1.907 -2.845 -1.534", "O 0.443 3.615 -0.659", "O -1.335 0.741 2.259", "H -4.530 -2.050 -0.706", "H 0.432 -0.106 0.258", "H 0.963 3.208 -1.372", "H 3.860 0.201 1.421", "H 2.642 2.090 0.567", "H 1.838 0.924 2.516", "H 1.189 -2.308 2.128", "H 0.757 -3.085 -0.118", "H 3.008 -2.662 0.592", "H 1.388 1.117 -2.192", "H 3.297 -0.328 -1.968", "H 1.149 -1.265 -2.506", "H -1.492 1.268 -0.611", "H -1.334 1.653 0.945", "H -2.012 0.985 2.912", "H -1.009 -3.193 -1.413", "H -1.818 0.073 -2.373", "H 1.086 3.769 0.054", "H -0.647 2.655 -0.224", "H -1.680 -0.730 1.320", "H -0.495 0.718 2.748"], "saddle 3": ["O -1.371 0.731 2.161", "Si -0.033 0.437 1.281", "O 0.386 1.584 0.152", "O 0.415 -1.098 0.903", "C -2.035 -0.151 -0.777", "Si -3.066 -1.457 -0.035", "Si -1.018 -0.687 -2.195", "Si -2.855 1.455 -1.016", "O 3.030 -1.098 -0.149", "O 2.553 1.195 -1.202", "O 3.531 -0.174 2.211", "O 1.176 0.704 2.418", "H -2.235 0.618 1.738", "H -0.307 1.884 -0.465", "H -0.164 -1.580 0.292", "H -2.246 -2.655 0.328", "H -3.711 -0.987 1.231", "H -4.195 -2.006 -0.857", "H -1.754 -1.105 -3.433", "H -0.174 -1.872 -1.844", "H -0.077 0.380 -2.653", "H -3.791 1.607 -2.176", "H -3.640 1.868 0.186", "H -1.835 2.539 -1.232", "H 3.476 -1.831 -0.604", "H 2.118 -1.393 0.073", "H 2.324 1.149 -2.150", "H 1.691 1.413 -0.687", "H 2.834 0.255 -0.897", "H 3.716 -0.860 2.879", "H 3.510 -0.619 1.295", "H 1.183 1.566 2.864", "H 2.562 0.188 2.362"]}, "notes_on_the_results": {"doubts": ["For intermediate 1: a further imaginary mode of 172i cm⁻¹ remained, though it was pushed along that mode and relaxed again."]}, "run_times": ["search by a learned potential (OrbMol-v2) plus a model of solvation (33 atoms): 1,025 s on 32 vCPUs (AMD EPYC).", "convergence of saddles, with the descents to their ends, by B3LYP-D4 in C-PCM water, in PySCF, 8 runs (33 atoms): 517 to 1,568 s each on 16 vCPUs (AMD EPYC, Intel Xeon).", "relaxation of the lowest candidates by B3LYP-D4 in C-PCM water, in PySCF, 5 runs (33 atoms): 60 to 688 s each on 16 vCPUs (AMD EPYC, Intel Xeon).", "vibrations by B3LYP-D4 in C-PCM water, in PySCF, 6 runs (33 atoms): 782 to 1,029 s each on 32 vCPUs (AMD EPYC, Intel Xeon).", "def2-TZVPD single points in PySCF, in four functionals in SMD water, and in ωB97M-V also in C-PCM and a vacuum, 7 runs (33 atoms): 659 to 987 s each on 8 vCPUs (AMD EPYC, Intel Xeon).", "search by a learned potential (OrbMol-v2) plus a model of solvation, 3 runs (13 to 20 atoms): 22 to 310 s each on 16 vCPUs (AMD EPYC).", "relaxation of the lowest candidates by B3LYP-D4 in C-PCM water, in PySCF (20 atoms): 179 s on 8 vCPUs (AMD EPYC).", "vibrations by B3LYP-D4 in C-PCM water, in PySCF (20 atoms): 254 s on 16 vCPUs (AMD EPYC).", "relaxation of the lowest candidates by B3LYP-D4 in C-PCM water, in PySCF, 4 runs (3 to 14 atoms): 17 to 107 s each on 4 vCPUs (AMD EPYC).", "vibrations by B3LYP-D4 in C-PCM water, in PySCF, 4 runs (3 to 14 atoms): 7 to 395 s each on 4 vCPUs (AMD EPYC, Intel Xeon).", "search by a learned potential (OrbMol-v2) plus a model of solvation, 2 runs (3 to 9 atoms): 10 to 208 s each on 4 vCPUs (AMD EPYC).", "def2-TZVPD single points in PySCF, in four functionals in SMD water, and in ωB97M-V also in C-PCM and a vacuum, 5 runs (3 to 20 atoms): 18 to 415 s each on 4 vCPUs (AMD EPYC, Intel Xeon)."]}